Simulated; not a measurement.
{"material": "amorphous As₃₁Ag₁₁S₅₈", "nominal_atomic_percent": {"Ag": 11.0, "As": 31.0, "S": 58.0}, "how_its_cells_were_made": "The learned potential PET-MAD-S 1.6 cooled 6 melts of about 100 atoms (starting temperature 1100 to 1200 K) at 12 to 14 K/ps, under 1 GPa and with its pressure corrected to DFT's, to 45% of their starting temperature, and then to 300 K in a few ps. VASP, in r²SCAN+rVV10 without spin, then relaxed each glass's atoms and volume at 0 K. The melts were cooled under a load, which was chosen to bring six trial glasses near their measured densities. So fast a quench leaves more disorder than a real glass has, and the composition may really crystallise or unmix.", "cell": "Number 4 of 6. One cell's values scatter about the glass's.", "atoms_in_the_cell": {"Ag": 11, "As": 31, "S": 58}, "structure": {"method": "A learned potential's quench, last relaxed in r²SCAN+rVV10 by our DFT code.", "cubic_cell_side_angstrom": 13.332, "positions_angstrom": {"Ag": [[7.61, 6.73, 10.45], [12.43, 4.24, 2.0], [3.3, 2.27, 4.12], [9.34, 2.85, 1.49], [7.43, 1.13, 0.46], [3.5, 5.65, 10.28], [0.08, 12.84, 3.31], [11.77, 9.13, 1.02], [9.81, 6.5, 4.12], [6.24, 2.64, 11.34], [5.09, 8.24, 10.68]], "As": [[7.61, 3.27, 3.96], [8.29, 10.49, 9.92], [6.1, 4.03, 8.09], [8.67, 1.66, 6.88], [10.24, 5.18, 9.81], [10.48, 12.35, 0.17], [10.32, 10.93, 4.07], [2.18, 6.06, 4.92], [3.73, 1.49, 6.98], [10.17, 6.22, 13.22], [8.34, 9.23, 0.03], [5.3, 7.68, 5.19], [11.91, 1.69, 11.73], [0.08, 4.44, 12.41], [12.05, 11.78, 10.08], [5.71, 12.78, 8.87], [6.87, 10.24, 3.21], [12.75, 9.39, 7.72], [5.0, 12.67, 12.18], [5.86, 4.74, 1.61], [8.74, 8.4, 6.92], [3.64, 11.78, 3.82], [7.89, 11.88, 6.19], [3.15, 9.09, 7.77], [3.03, 6.57, 1.38], [2.36, 11.37, 0.68], [2.42, 9.37, 11.58], [10.89, 1.39, 4.1], [3.17, 1.18, 1.44], [13.22, 3.45, 5.94], [0.01, 4.99, 8.98]], "S": [[1.44, 5.57, 2.8], [1.1, 6.73, 13.33], [9.98, 4.32, 11.95], [5.5, 2.88, 2.93], [11.11, 1.25, 0.55], [6.39, 10.4, 5.42], [8.61, 12.48, 4.07], [5.54, 8.35, 3.04], [5.99, 4.88, 10.2], [0.04, 8.31, 4.43], [0.27, 1.4, 7.0], [10.11, 2.93, 5.66], [11.72, 13.03, 5.24], [8.85, 9.17, 3.31], [3.97, 1.37, 12.66], [1.44, 4.08, 10.58], [1.56, 7.25, 11.41], [4.37, 5.66, 4.6], [12.91, 2.54, 3.86], [1.15, 7.99, 8.12], [1.82, 1.68, 8.27], [6.79, 1.89, 5.63], [4.77, 2.33, 8.85], [11.57, 11.51, 2.1], [10.42, 7.1, 6.48], [9.02, 8.39, 9.24], [4.02, 8.81, 12.96], [8.43, 12.26, 0.88], [3.98, 4.8, 0.29], [2.15, 10.41, 2.68], [12.08, 6.52, 10.08], [4.37, 12.66, 7.01], [9.67, 10.56, 6.82], [6.47, 10.58, 8.55], [13.25, 10.04, 5.55], [1.22, 13.32, 1.06], [7.57, 5.32, 4.67], [10.28, 9.43, 12.36], [11.74, 8.05, 3.26], [6.87, 0.22, 11.35], [10.2, 5.18, 1.93], [4.39, 7.38, 8.47], [7.21, 3.61, 0.21], [9.99, 0.78, 10.78], [13.31, 0.02, 11.18], [0.71, 10.18, 12.97], [11.56, 3.54, 8.98], [0.23, 11.42, 8.43], [2.1, 3.88, 5.7], [2.24, 13.32, 4.59], [3.33, 8.83, 5.49], [0.84, 3.15, 0.54], [4.63, 12.87, 2.04], [8.15, 3.08, 8.58], [6.93, 9.82, 11.59], [10.7, 13.32, 9.04], [3.94, 12.35, 10.18], [7.99, 6.88, 13.06]]}}, "density": {"method": "The volume that VASP's r²SCAN+rVV10 gave after the learned potential's quench.", "known_error": "It was about 4% under the measured density in 32 chalcogenide glasses and films.", "g_per_cm3": 3.76}, "thermal_conductivity": {"method": "Calculated by the harmonic theory of Allen and Feldman, in r²SCAN+rVV10 without spin, by our plane-wave PAW DFT code. That relaxed the cell's atoms again at its volume, to 0.003 eV/Å, and found its force constants by perturbation theory, at 420 eV and Γ. They were interpolated to 4×4×4 wavevectors. The long-ranged forces of the Born charges are left out in this cell, where the filled and empty levels at that k-point, which may be a defect's, lie within 0.5 eV, and the levels there are smeared by 0.05 eV. A mode's diffusivity sums its couplings to the others by the heat flux, and we gave that sum's delta function a Gaussian's standard deviation of 0.53 meV, which is four spacings of the lower half of the modes. The modes have Bose–Einstein statistics, and the structure is frozen at every temperature. Anharmonicity, the long free paths of sound waves, any electrons' heat and a film's interfaces are left out.", "known_error": "It usually reads low, and it failed its check on changes. For about 35 chalcogenide glasses and films at room temperature, it gave a median of about 0.75 of the measured value, and 0.6 to 1.15 for eight in ten. Most bulk selenides read about 0.7, as did Ge₂Sb₂Te₅, the best-measured film, while one laboratory's films and two Te-rich glasses mostly read high. It followed the changes among bulk Ge–Ga–Se glasses, but among like tellurides it did worse than assuming none. Other temperatures are unchecked, and many such glasses soften or crystallise below 600 K.", "at_300_k_w_per_m_k": 0.214, "along_x_y_and_z_at_300_k_w_per_m_k": [0.219, 0.215, 0.207], "by_temperature_w_per_m_k": {"100 K": 0.179, "150 K": 0.197, "200 K": 0.206, "250 K": 0.211, "300 K": 0.214, "400 K": 0.217, "500 K": 0.218, "600 K": 0.219}}, "run_times": ["r²SCAN+rVV10 relaxation, perturbation theory and Allen–Feldman sums in our DFT code (100 atoms): 843 s on 16 vCPUs (AMD EPYC)."]}